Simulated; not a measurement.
{"step": "Ru(chd)(CO)3* → Ru(chd)(CO)2* + CO*", "covered_by": "H*, 12 in the cell, or 7.5 a nm²", "abbreviations": {"chd": "1,3-cyclohexadiene, C6H8"}, "face": "Ru(0001)", "about": "Part of a network of reactions for the thermal atomic layer deposition of Ru on itself. The slab was cut from the crystal at rev-vdW-DF2's lattice (a = 2.711, c = 4.276 Å), and is 6.4 Å thick, with its lowest 50% of atoms held. In rev-vdW-DF2's tests of this slab with Cl, CO and an adatom, a finer k-mesh than the energies' moved an energy of adsorption by up to 0.01 eV (0.5%), a wider cell (where the site was the same) by 0.01 eV (0.6%), and more held layers by 0.07 eV (3.3%), where the percentages are of those energies' mean size.", "method": "Plane-wave PAW DFT in our DFT code. rev-vdW-DF2 made the structures and vibrations, from starts that learned potentials proposed, and r²SCAN+rVV10, optB88-vdW and RPBE are single points on those structures. optB88-vdW is close kin to rev-vdW-DF2, so their agreement shows little. RPBE has no dispersion, so it binds large fragments too weakly, to the slab and to each other. A star marks what is adsorbed. Energies are electronic, with no zero-point energy unless they say so. PET-MAD ran with D3 dispersion. The slab is Ru100, with its lowest 50 atoms held, in a cell of 1.59 nm² by 25 Å, with a dipole correction. Its k-mesh is 2×2 shifted for structures and 3×3 shifted for energies, which are extrapolated from a Gaussian smearing of 0.2 eV. Each energy had a search for lower electronic states. rev-vdW-DF2's also tested for a magnet, and the other methods have spin only where it found one. In a bond or a structure the slab's atoms are marked (s) and the layer's (l), and z is from the slab's highest atom under the layer alone. Atoms count as bonded within 1.22 times the sum of their covalent radii plus 0.1 Å, and hollows of different stacking aren't told apart. Wavenumbers are with the slab held still, so by the reduced mass the stretch of a bond to one of its atoms is too low, by up to about half where that atom is much the lighter. The layer is held still too, so the stretch of a heavy atom's bond to one of its light atoms can be several times too low. The layer's copies are spectators, and whatever the equation names is added to them. Every structure has that same count, which stay whole on the slab but are arranged anew, and its energy is taken against the layer alone, as its own search arranged it, which needn't be the lowest way. What is added can squeeze the spectators into the rest of a small cell, which can cost more than on a wide face at this coverage. Only a metal atom that is added, bare or in a complex, may bond to spectators, and not if one of its ligands is their like. Any other bond to one counts as another species, and so as another step. Whether such a layer would form, or last at a process's temperature, isn't tested here. Each reactant and product is at its lowest found, in a cell of its own with the whole layer. But Ru(chd)(CO)3* was sought by landing the free molecule, so a lower form may lie behind a barrier. A path may pass through such a form, and the values still count from the given one.", "the_layer_alone_in_rev-vdW-DF2": {"copies_by_their_bonds": {"H to 3 Ru": 12}}, "search": "The learned potential PET-MAD began 18 scans and 40 guesses with the bonds half made, tried tops in 64 further arrangements of the spectators, and refined the lowest. DFT tried 3 of its lowest paths, and a lower one may exist. Moves between sites, of the spectators too, are taken to be faster than the step.", "known_errors": ["Against 15 barriers of small molecules on Ru, Rh, Ir and NiAl, derived from measurements (three are those of functionals that match molecular beams, one of them RPBE), the mean absolute error was 0.41 eV (46% of the mean size) in rev-vdW-DF2, 0.50 (55%) in r²SCAN+rVV10, 0.35 (39%) in optB88-vdW and 0.16 (18%) in RPBE. On average rev-vdW-DF2 put the 7 from the gas 0.56 eV (77%) too low, the 5 splittings on the surface 0.29 eV (31%) too low and the 3 recombinations 0.28 eV (22%) too high. In rev-vdW-DF2, 29 differences between them of over 0.2 eV (0.87 on average) were 58% off, and 86% had the right sign. So rev-vdW-DF2 missed our pass mark (0.2 eV and 25%, with differences under 50% off and 85% right in sign). RPBE met it. Trends between faces are barely tested. No measured case had a halogen, a precursor or a large ligand, or was on Mo or a silicide.", "In all 26 whole reactions that were checked against tabulated enthalpies (of metal halides, carbonyls and RuO₄), all four methods put the way from the gaseous precursor to the film too far uphill, by a mean 1.6 to 1.9 eV a molecule (47% to 57% of the mean size). Their spread doesn't show this error, and how it's shared among the steps is unknown.", "That check is of clean faces. Among spectators only two values were checked, water's binding among O on Ru and CO's barrier to burning among O on Rh (with 0.44 of a layer, against the measured 0.5), and the mean absolute error was 0.18 eV (20% of the mean size) in rev-vdW-DF2, 0.33 (37%) in r²SCAN+rVV10, 0.18 (21%) in optB88-vdW and 0.27 (30%) in RPBE. These are too few for a pass.", "A lower arrangement may exist. A fragment that is no step's reactant has seldom had such a start.", "Of 161 random states and tops on covered faces, a search twice as long from another seed found one lower by over 0.1 eV for 29 (18%), by 1.12 eV at most, and only a higher one for 25. It found one for 1 of the 2 that had none.", "In 14 random cases with no spin in the narrower cells, VASP's r²SCAN+rVV10 gave the saddles' heights over their two ends within 0.008 eV of this program's on average (1.0% of their mean size), and 0.04 eV at worst."], "outcome": "The top is a saddle that was converged on DFT's forces, with a negative curvature along its mode. DFT relaxations from its two sides gave the structures before and after it. Those could stop at 0.05 eV/Å, so either may be a shelf and no true minimum.", "top_above_the_reactants_eV": {"covered": {"rev-vdW-DF2": 0.13, "r²SCAN+rVV10": 0.14, "optB88-vdW": 0.04, "RPBE": 0.06, "range": "0.10 eV, of values near zero (0.10 eV without RPBE)"}, "clean": {"rev-vdW-DF2": 0.2, "r²SCAN+rVV10": 0.23, "optB88-vdW": 0.11, "RPBE": 0.14}}, "top_above_the_free_molecule_eV": {"covered": {"rev-vdW-DF2": -3.39, "r²SCAN+rVV10": -4.01, "optB88-vdW": -3.2, "RPBE": -0.83, "range": "3.18 eV, 111% of their mean size (0.81 eV without RPBE)", "signs": "agree"}, "clean": {"rev-vdW-DF2": -3.53, "r²SCAN+rVV10": -4.16, "optB88-vdW": -3.34, "RPBE": -1.05}}, "rise_of_the_top_from_the_clean_face_eV": {"rev-vdW-DF2": 0.15, "r²SCAN+rVV10": 0.16, "optB88-vdW": 0.14, "RPBE": 0.22, "range": "0.08 eV, 48% of their mean size (0.02 eV without RPBE)", "signs": "agree"}, "entrance": "PET-MAD pressed the molecule through the layer onto the slab and lifted it off in several ways, and DFT relaxed only the highest point of the lowest one or two, with the height of its centre held and springs that keep its bonds from stretching far, which can raise it. A point whose layer then moved by over 0.8 Å is passed over, so the easiest way in may be lower. It lay 2.4 Å from the slab, and at -0.55 eV against the free molecule in rev-vdW-DF2. So no clear barrier over the gas was seen, but the potential may hide one further in.", "rates": {"about": "By transition-state theory, at kT/h over the highest in free energy of the top and the two sides, with no tunnelling, diffusion or count of equivalent paths. Where two fragments meet, a constant is per site, and is to be multiplied by both coverages. The adsorbate's atoms vibrate harmonically on a rigid slab, with imaginary modes and those under 50 cm⁻¹ raised to that, which understates the entropy of what is loosely bound. They leave out the layer's own vibrations and the entropy of its arrangements. The products apart have no energy here, so no rise to them is counted.", "°C": [200, 300, 400], "forward": {"rev-vdW-DF2_zero_point_change_to_the_top_eV": -0.01, "rev-vdW-DF2_prefactor_over_the_top_at_300_°C_per_s": "8.1e+12", "log10_rate_constant_per_s": {"rev-vdW-DF2": [11.6, 11.9, 12.1], "r²SCAN+rVV10": [11.5, 11.8, 12.0], "optB88-vdW": [12.6, 12.7, 12.8], "RPBE": [12.3, 12.5, 12.6], "range": [1.1, 0.9, 0.8], "range_without_RPBE": [1.1, 0.9, 0.8]}}, "from_the_gas": {"about": "Of an ideal gas that is trapped at every collision, and then either leaves or takes this step, on 15 sites a nm². It assumes a free way to where the path begins, which may be a ready hole in the layer, so the real chance may be orders of magnitude lower.", "collisions_per_site_and_s_at_10_Pa": [5000.0, 4500.0, 4200.0], "log10_chance_per_collision_if_the_way_in_is_free": {"rev-vdW-DF2": [0.0, 0.0, 0.0], "r²SCAN+rVV10": [0.0, 0.0, 0.0], "optB88-vdW": [0.0, 0.0, 0.0], "RPBE": [0.0, -0.7, -1.6], "range": [0.0, 0.7, 1.6], "range_without_RPBE": [0.0, 0.0, 0.0]}}}, "in_rev-vdW-DF2": {"apart": {"Ru(chd)(CO)3*": "Ru to 3 Ru; C to 3 Ru (×3); O to 1 Ru (×3)"}, "along_the_path": {"before": {"eV_against_the_top_on_the_structures_mesh": -0.04, "parting_Ru1–C20_Å": 2.21, "bonded": "Ru to 3 Ru; C to 3 Ru (×2); O to 1 Ru (×2); C to 1 Ru"}, "top": {"eV_against_the_top_on_the_structures_mesh": 0.0, "parting_Ru1–C20_Å": 2.66, "bonded": "Ru to 3 Ru; C to 3 Ru (×2); O to 1 Ru (×2); C to 2 Ru"}, "after": {"eV_against_the_top_on_the_structures_mesh": -0.11, "parting_Ru1–C20_Å": 3.25, "bonded": "Ru to 3 Ru; C to 3 Ru (×3); O to 1 Ru (×2)"}}, "at_the_top": {"bonds_to_the_slab_Å": {"Ru1–Ru(s)": [2.61, 2.81, 3.05], "C16–Ru(s)": [2.11, 2.18, 2.33], "O17–Ru(s)": [2.16], "C18–Ru(s)": [2.09, 2.34, 2.46], "O19–Ru(s)": [2.19], "C20–Ru(s)": [1.89, 2.52]}, "own_bonds_Å": {"Ru1–C2": 2.22, "Ru1–C4": 2.16, "C2–C4": 1.43, "Ru1–C6": 2.23, "C4–C6": 1.43, "C6–C8": 1.51, "C8–C11": 1.54, "Ru1–C14": 2.29, "C2–C14": 1.42, "C11–C14": 1.51, "Ru1–C16": 2.07, "C16–O17": 1.26, "Ru1–C18": 1.98, "C18–O19": 1.25, "C20–O21": 1.18}, "bader_charge_e": -1.08, "bader_charges_e": {"Ru1": 0.61, "C2": -0.09, "C4": -0.1, "C6": -0.07, "C8": 0.06, "C11": 0.06, "C14": -0.1, "C16": 0.36, "O17": -1.06, "C18": 0.45, "O19": -1.08, "C20": 0.71, "O21": -1.12}, "work_function_eV": {"the_layer_alone": 5.31, "with_it": 4.64}, "wavenumbers_cm-1": "65i 55 66 69 95 106 139 158 168 171 217 251 262 288 319 323 341 358 370 377 394 411 444 449 465 534 540 551 604 778 815 840 857 884 925 932 985 1001 1011 1061 1110 1129 1165 1215 1261 1303 1325 1329 1391 1413 1417 1421 1450 1456 1787 2908 2922 2968 3022 3060 3062 3091 3110", "to_the_nearest_spectators_Å": ["C16–H(l) 3.13", "O17–H(l) 3.50", "Ru1–H(l) 3.57"], "structure_Å": "Ru1 0.00 0.00 2.29; C2 0.19 0.96 4.28; H3 0.13 2.05 4.31; C4 -0.98 0.16 4.21; H5 -1.98 0.60 4.22; C6 -0.74 -1.23 3.99; H7 -1.60 -1.86 3.72; C8 0.37 -1.89 4.78; H9 0.51 -2.93 4.45; H10 0.05 -1.94 5.84; C11 1.68 -1.09 4.65; H12 2.40 -1.62 4.02; H13 2.17 -0.96 5.63; C14 1.42 0.28 4.08; H15 2.30 0.89 3.87; C16 -1.93 -0.04 1.54; O17 -2.98 -0.53 2.05; C18 0.85 -1.69 1.68; O19 0.91 -2.86 2.09; C20 1.14 2.34 1.73; O21 1.53 2.99 2.64; Ru(s) -0.71 -0.90 -0.05; Ru(s) 1.96 -0.86 0.12; Ru(s) 0.71 1.55 0.07; Ru(s) -3.44 -0.88 -0.03; Ru(s) -2.03 1.47 0.07; Ru(s) 0.67 -3.26 -0.04; Ru(s) 2.04 3.87 -0.06; H(l) -2.06 3.05 1.08; H(l) -6.11 0.68 1.07; H(l) 3.35 -0.13 1.08"}}, "run_times": ["a search for a fragment's layers with the learned potential PET-MAD (138 atoms): 2,236 s on 16 vCPUs (AMD EPYC).", "anneals by molecular dynamics, and relaxations with a learned potential, and not DFT (112 atoms): 96 s on one shared H100.", "relaxations with a learned potential, and not DFT (112 atoms): 1 s on one shared H100.", "rev-vdW-DF2 relaxation of a slab in our DFT code, 4 runs (112 atoms): 59 to 76 s each on 16 vCPUs (AMD EPYC).", "rev-vdW-DF2 single point on a slab in our DFT code, with a search for lower electronic states, 3 runs (112 atoms): 41 to 809 s each on 16 vCPUs (AMD EPYC).", "a search for a fragment's poses with the learned potential PET-MAD (121 atoms): 662 s on 16 vCPUs (AMD EPYC).", "a search for a step's saddles with the learned potential PET-MAD, 3 runs (121 to 133 atoms): 1,128 to 3,189 s each on 16 vCPUs (AMD EPYC).", "a search for a fragment's poses among spectators with the learned potential PET-MAD (133 atoms): 954 s on 16 vCPUs (AMD EPYC).", "rev-vdW-DF2 search for a saddle and its ends in our DFT code, with the learned potential PET-MAD choosing the steps (133 atoms): 2,410 s on 16 vCPUs (AMD EPYC).", "r²SCAN+rVV10 single point on a slab in our DFT code, with a search for lower electronic states, 2 runs (112 to 133 atoms): 263 to 585 s each on 16 vCPUs (AMD EPYC).", "optB88-vdW single point on a slab in our DFT code, with a search for lower electronic states, 2 runs (112 to 133 atoms): 121 to 184 s each on 16 vCPUs (AMD EPYC).", "RPBE single point on a slab in our DFT code, with a search for lower electronic states, 2 runs (112 to 133 atoms): 62 to 150 s each on 16 vCPUs (AMD EPYC).", "a run of our DFT code that needed more memory (133 atoms): 1,149 s on 16 vCPUs (AMD EPYC).", "rev-vdW-DF2 single point on a slab in our DFT code, with a search for lower electronic states (133 atoms): 568 s on 32 vCPUs (AMD EPYC).", "rev-vdW-DF2 force constants of an adsorbate by finite differences in our DFT code, 4 runs (133 atoms): 1,375 to 1,915 s each on 16 vCPUs (AMD EPYC)."]}